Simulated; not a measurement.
{"formula": "ScPdZn2", "space_group": "Fm-3m", "property": "plasma frequency and Fermi velocity", "method": {"name": "r²SCAN", "program": "The DFT code and BoltzTraP2 26.3.1", "known_error": "In our tests on 28 metals, its plasma frequencies missed the measured ones by 13% in the median and were mostly too high, most of all in the magnets Fe and FeSn, at 1.7 and 2.6 times the measured."}, "notes": ["BoltzTraP2 interpolated the bands from 120 irreducible k-points. The sums over the Fermi surface are at 300 K, without spin–orbit coupling. The plasma frequency is Drude's, unscreened. All electrons are taken to have one mean free path λ, which isn't calculated. Correlations that make electrons heavier are left out."], "values": {"plasma_frequency_eV": 5.34, "rms_fermi_velocity_1e5_m_per_s": 6.71, "resistivity_times_mean_free_path_1e-16_ohm_m2": 11.8}, "structure": {"cell": {"a": 6.276}, "sites": [["Sc", "4a", 0, 0, 0], ["Pd", "4b", 0.5, 0.5, 0.5], ["Zn", "8c", 0.25, 0.25, 0.25]], "relaxed_in": "r²SCAN", "starting_structure": "a calculated one from the Materials Project"}, "ground_state": {"method": "r²SCAN", "program": "dft", "energy_above_hull_meV_per_atom": 32, "magnetic_order": "none"}, "notes_on_the_results": {"notes": ["On their own k-mesh, these sums have 0.37 states per eV and atom at the Fermi level."]}, "run_times": {"this_property": ["r²SCAN single point with band energies, 3 runs (4 atoms, 9×9×9 k-mesh): from 6 s (bands at 56 k-points) to 11 s (bands at 320 k-points) on 4 vCPUs, summing to 25 s.", "BoltzTraP2, band interpolation and Boltzmann transport, 2 runs (4 atoms, 4 bands): 12 s (56 irreducible k-points) and 16 s (120 irreducible k-points) on 4 vCPUs (AMD EPYC).", "Together these used 3.5 vCPU-minutes."]}}